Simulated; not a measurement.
{"formula": "Ca3Au4In", "space_group": "R-3m", "property": "relaxed structure and formation energy", "method": {"name": "r²SCAN", "program": "dft", "known_error": "On alloys and other crystals with few anions or none in our tests, it missed measured formation enthalpies by 0.05 eV per atom and volumes by 1.5% on average. Its competing phases and elements may have used any of our builds. Put on one zero, their energies agreed within 0.13 meV per atom in nine of ten, but about one magnetic run in fifty ended in another state."}, "notes": ["A learned potential took the relaxation's first steps, and DFT finished it. No distortion of lower symmetry was looked for, except any that an order of spins or orbitals brings, so the crystal may be unstable against one.", "The values with spin–orbit coupling rest on a further run, with no atom moved. All the others leave it out.", "The hull is built from a list of measured and predicted phases of these elements, in the same method. Most of those were relaxed by a learned potential and then loosely by DFT, which in a few left the potential's cell as it was.", "In our tests the cohesive energies of 22 transition metals missed by 0.4 eV per atom on average, and a compound carries its elements' errors in proportion.", "The states at the Fermi level are averaged over about 0.1 eV.", "A label such as Ca1 counts that element's sites, in the structure's order.", "The formation energy is relative to fcc Ca, fcc Au and tetragonal In.", "Our list of phases has no other structure of this formula, so none was compared."], "structure": {"cell": {"a": 5.034, "c": 24.601}, "sites": [["Ca", "3a", 0, 0, 0], ["Ca", "6c", 0, 0, 0.245], ["Au", "6c", 0, 0, 0.123], ["Au", "6c", 0, 0, 0.3742], ["In", "3b", 0, 0, 0.5]], "relaxed_in": "r²SCAN", "before_relaxation": {"source": "a calculated one from the Alexandria database", "space_group": "R-3m", "cell": {"a": 5.079, "c": 24.839}, "sites": [["Ca", "3a", 0, 0, 0], ["Ca", "6c", 0, 0, 0.245], ["Au", "6c", 0, 0, 0.123], ["Au", "6c", 0, 0, 0.3734], ["In", "3b", 0, 0, 0.5]]}}, "values": {"formation_energy_eV_per_atom": -0.739, "energy_above_hull_meV_per_atom": 56, "cohesive_energy_eV_per_atom": 3.53, "band_gap_eV": 0.0, "states_at_fermi_level_per_eV_per_atom": 0.4, "unenhanced_sommerfeld_coefficient_mJ_per_K2_per_mol_of_atoms": 0.94, "density_g_per_cm3": 9.44, "volume_Å3_per_atom": 22.5, "magnetic_order": "none", "formation_energy_with_spin_orbit_eV_per_atom": -0.733, "band_gap_with_spin_orbit_eV": 0.0, "states_at_fermi_level_with_spin_orbit_per_eV_per_atom": 0.41, "dimensions_of_bonding": 3, "is_polar": false, "nearest_neighbours_Å": {"Ca–Au": 3.0, "Au–In": 3.09}, "neighbours": {"Ca1": "8 Au (2 at 3.03 and 6 at 3.08 Å) [cube]", "Ca2": "8 Au at 3.00 to 3.18 Å and 3 In at 3.49 Å", "Au1": "5 Ca (1 at 3.00 and 4 at 3.03 Å), 3 In at 3.10 Å and 6 Au (3 at 3.54 and 3 at 3.61 Å)", "Au2": "7 Ca (3 at 3.08, 3 at 3.13 and 1 at 3.18 Å), 1 In at 3.09 Å and 6 Au at 3.54 Å", "In": "8 Au (2 at 3.09 and 6 at 3.10 Å) and 6 Ca at 3.49 Å"}, "shortest_distances_of_other_pairs_Å": {"Ca–Ca": 3.63}, "lowest_mixture_of_other_formulas": [{"formula": "Ca3Au5", "space_group": "P-62m", "share_of_atoms": 0.5, "formation_energy_eV_per_atom": -0.8, "structure_is_from": "Alexandria"}, {"formula": "CaAuIn", "space_group": "Pnma", "share_of_atoms": 0.281, "formation_energy_eV_per_atom": -0.765, "structure_is_from": "the Materials Project"}, {"formula": "Ca3Au3In", "space_group": "Pnma", "share_of_atoms": 0.219, "formation_energy_eV_per_atom": -0.821, "structure_is_from": "the Materials Project"}], "energy_above_that_mixture_meV_per_atom": 56}, "notes_on_the_results": {"notes": ["No lower state came from starting with parallel spins."]}, "run_times": {"relaxation_and_ground_state": ["The learned potential PET-MAD, first guess at the structure, which DFT may not use (8 atoms): 17 s on 4 vCPUs (AMD EPYC).", "r²SCAN single point, 5 runs (8 atoms): from 9 s (196 k-points, light settings) to 18 s (500 k-points) on 4 vCPUs (AMD EPYC), summing to 63 s.", "r²SCAN relaxation (8 atoms, 256 k-points, 4 steps): 8 s on 16 vCPUs (AMD EPYC).", "r²SCAN single point with band energies (8 atoms, 256 k-points, bands at 150 k-points): 8 s on 16 vCPUs (AMD EPYC).", "r²SCAN single point with density of states (8 atoms, 108 k-points, 864-point k-mesh for the density of states): 20 s on 4 vCPUs (AMD EPYC).", "r²SCAN+SOC single point with density of states (8 atoms, 108 k-points, 864-point k-mesh for the density of states): 20 s on 16 vCPUs (AMD EPYC).", "Together these used 16 vCPU-minutes."]}}